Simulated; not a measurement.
{"formula": "NbCoGe", "space_group": "Pnma", "property": "orbital make-up of the electronic states", "method": {"name": "r²SCAN, with Löwdin's projections of the states", "program": "our DFT code", "known_error": "In our tests on 61 crystals, our DFT code and VASP agreed within 0.05 eV on a centre and 1 point on a share nine times in ten, but another choice of orbitals often changes a share by 10 to 60% of itself, and typically moves a centre by 0.1 eV, or by 0.3 for an early metal's d and 0.7 for a metal's p."}, "notes": ["Our DFT code projects the states on free atoms' orbitals, made orthogonal by Löwdin's method, and our own script averages over energy, so counts and shares are approximate.", "A shell's centre is the mean energy of the middle 80% of its filled states, over all its element's atoms, and its marks are the means around their 10% and 90% points. Its count includes its share of the bonds, so a formally empty shell has one too.", "Energies are from the Fermi level, and states are counted down to −12 eV, or −17 for Nb 4d, Ge 4s and Ge 4p. A shell may have gaps between its marks, so its centre is a mean and needn't be a level. Weight in a distant band can pull a mark far out, and the centre too.", "Densities of states are of both spins, and are converged to about 5%, except beside narrow peaks and in dips. Those at the Fermi level are averaged over about 0.1 eV, so beside a steep edge they take in its tail.", "The rest of the states lies in shells that aren't named, such as most elements' outer s, or in no orbital, as between the atoms. Most metals' empty p shells aren't projected on, so their neighbours' counts and shares take in part of that weight.", "The remaining notes are on the crystal's structure and ground state.", "A real form can lie above another if it is made at high pressure or temperature. DFT can also misrank two forms, as r²SCAN puts rutile above anatase, and hcp Co above bcc.", "r²SCAN puts the magnetic metals Cr, Fe and Co too low in energy beside many of their compounds, so one that has been made can seem unstable, most of all where that element is among its competing phases."], "caution": "The crystal's structure or ground state is in some doubt; see the notes after the results.", "values": {"filled_shells": {"Nb 4d": {"electrons_per_atom": 4.3, "centre_eV": -2.74, "lower_mark_eV": -6.6, "upper_mark_eV": -0.7}, "Co 3d": {"electrons_per_atom": 7.9, "centre_eV": -1.98, "lower_mark_eV": -3.9, "upper_mark_eV": -0.7}, "Ge 4s": {"electrons_per_atom": 1.3, "centre_eV": -9.95, "lower_mark_eV": -11.0, "upper_mark_eV": -6.8}, "Ge 4p": {"electrons_per_atom": 3.0, "centre_eV": -4.04, "lower_mark_eV": -6.0, "upper_mark_eV": -1.8}}, "states_at_the_fermi_level_per_eV_per_atom": 0.32, "mean_states_per_eV_per_atom_in_ranges_from_the_fermi_level": {"−1.5 to 0 eV": 0.99, "−0.3 to 0 eV": 0.5, "0 to 0.3 eV": 0.46, "0 to 1.5 eV": 0.7}, "shares_at_the_fermi_level_percent": {"Co 3d": 52, "Nb 4d": 41, "Ge 4p": 4, "the rest": 3}, "states_at_the_fermi_level_per_eV_per_atom_of_its_element": {"Nb 4d": 0.39, "Co 3d": 0.5, "Ge 4s": 0.003, "Ge 4p": 0.04}}, "structure": {"cell": {"a": 6.321, "b": 3.736, "c": 7.104}, "sites": [["Nb", "4c", 0.0196, 0.25, 0.185], ["Co", "4c", 0.1389, 0.25, 0.5632], ["Ge", "4c", 0.2694, 0.25, 0.883]], "relaxed_in": "r²SCAN", "starting_structure": "a calculated one from the Materials Project"}, "ground_state": {"method": "r²SCAN", "program": "our DFT code", "energy_above_hull_meV_per_atom": 93, "magnetic_order": "antiferromagnetic", "kind_of_order_is_decided_in_this_method": false}, "notes_on_the_results": {"notes": ["Within 1.5 eV of the Fermi level the density of states, per eV and atom and averaged over about 0.1 eV, is highest (1.52) at −1.30 eV. It stays above half of that from −2.83 to −0.43 eV, which reaches beyond those 1.5 eV. Within 1.5 eV of the Fermi level it is lowest (0.32) at the Fermi level.", "The remaining notes are on the crystal's structure and ground state.", "The crystal lies 93 meV per atom above another structure of this formula, one built by analogy with a form of NbCoSn, in space group F-43m.", "The magnetic order is undecided, since the lowest states are too close to rank with confidence. DFT often gives a metal weak moments that the real one lacks, so this one's may not be real."]}, "run_times": {"this_property": ["Our DFT code, r²SCAN single point with density of states (24 atoms, 180 k-points, 1,100-point k-mesh for the density of states, spin-polarised): 4.4 min on 16 vCPUs (AMD EPYC)."]}}